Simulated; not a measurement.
{"formula": "MgZnS2", "space_group": "Cm", "property": "Pockels effect", "method": {"name": "r²SCAN perturbation theory for χ⁽²⁾, the Raman tensors, the Born charges and the vibrations at Γ, in a clamped cell at 0 K and at low optical frequency", "program": "The DFT code, with our own scripts for combining those by Veithen, Gonze and Ghosez's formula", "known_error": "In our tests on ten bulk crystals with gaps over 1.5 eV in r²SCAN, a main entry was typically 16% from the measured one and 0.6 to 1.3 times it, but three or four times off against films of AlN and GaN, and other entries were rougher."}, "notes": ["r is in Voigt's notation, with x along a, y along b and z normal to both. Symmetry gives the entries that aren't listed, and all change sign in the inverted crystal.", "Each largest value is over all polarisations of the light and directions of the field. The field's sense, which isn't given, is the one that makes r positive, and its parts' signs follow that.", "A field E changes the refractive index n by −n³rE/2.", "The electrons' and the ions' parts are given for the six largest entries only.", "The remaining notes are on the crystal's structure and ground state.", "The gap in r²SCAN is typically 20 to 30% too narrow, by our tests."], "structure": {"cell": {"a": 12.955, "b": 3.899, "c": 6.781, "beta": 99.9}, "sites": [["Mg", "2a", 0, 0, 0], ["Mg", "2a", 0.2462, 0, 0.7398], ["Zn", "2a", 0.4947, 0, 0.4924], ["Zn", "2a", 0.7485, 0, 0.249], ["S", "2a", 0.1913, 0, 0.0678], ["S", "2a", 0.4372, 0, 0.8008], ["S", "2a", 0.6784, 0, 0.5451], ["S", "2a", 0.9322, 0, 0.3161]], "relaxed_in": "r²SCAN", "starting_structure": "a calculated one from the Alexandria database"}, "values": {"largest_r_pm_per_V": 1.08, "largest_n3r_pm_per_V": 10.5, "largest_n3r_over_the_permittivity_along_the_field_pm_per_V": 1.43, "of_the_largest_r": {"light_polarised": "at θ = 66° from z and φ = 78° from x", "field": "at θ = 46° from z and φ = 58° from x", "electrons_part_pm_per_V": 1.02, "ions_part_pm_per_V": 0.07, "clamped_permittivity_along_the_field": 7.36, "vibrations_that_give_most": [{"frequency_cm-1": 358, "part_pm_per_V": -0.07, "kinetic_energy": "54% on Mg and 45% on S"}, {"frequency_cm-1": 210, "part_pm_per_V": 0.05, "kinetic_energy": "55% on Zn, 28% on S and 16% on Mg"}, {"frequency_cm-1": 99, "part_pm_per_V": 0.05, "kinetic_energy": "39% on S, 31% on Zn and 30% on Mg"}]}, "r_pm_per_V": {"r11": -0.98, "r23": 0.91, "r42": 0.72, "r21": 0.52, "r31": 0.49, "r53": 0.48, "r62": 0.45, "r13": -0.41, "r51": -0.34, "r33": -0.28}, "electrons_parts_pm_per_V": {"r11": -0.96, "r23": 0.77, "r42": 0.79, "r21": 0.43, "r31": 0.54, "r53": 0.53}, "ions_parts_pm_per_V": {"r11": -0.02, "r23": 0.14, "r42": -0.08, "r21": 0.09, "r31": -0.05, "r53": -0.05}, "refractive_indices_for_light_polarised": {"at θ = 9° from z and φ = 0° from x": 2.111, "at θ = 81° from z and φ = 180° from x": 2.127, "along b": 2.139}}, "ground_state": {"method": "r²SCAN", "program": "dft", "energy_above_hull_meV_per_atom": 28, "magnetic_order": "none"}, "notes_on_the_results": {"notes": ["The electrons' response keeps r²SCAN's own gap, which is about 3.3 eV on its k-mesh, though a mesh can miss the band edges. The cell is clamped, as above its acoustic resonances, so the part that a piezoelectric strain adds is left out.", "The product n³r is largest for about the same light and field as r.", "The ratio of n³r to the clamped permittivity along the field is largest for about the same light and field as n³r. That permittivity is 7.32."]}, "run_times": {"this_property": ["r²SCAN DFPT Raman tensors and χ⁽²⁾ with their ground state (8 atoms, 16 k-points, 128-point k-mesh for the density and further k-points of its own for the field's response): 2.0 min on 16 vCPUs (Intel Xeon).", "r²SCAN DFPT Γ-point phonons, permittivity and Born charges with their ground state (8 atoms, 60 k-points, further k-points of its own for the field's response): 33 s on 16 vCPUs (Intel Xeon).", "Together these used 41 vCPU-minutes."]}}